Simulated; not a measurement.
{"formula": "Sc6IrBi2", "space_group": "P-62m", "property": "orbital make-up of the electronic states", "method": {"name": "r²SCAN, with Löwdin's projections of the states", "program": "our DFT code", "known_error": "In our tests on 61 crystals, our DFT code and VASP agreed within 0.05 eV on a centre and 1 point on a share nine times in ten, but another choice of orbitals often changes a share by 10 to 60% of itself, and typically moves a centre by 0.1 eV, or by 0.3 for an early metal's d and 0.7 for a metal's p."}, "notes": ["Our DFT code projects the states on free atoms' orbitals, made orthogonal by Löwdin's method, and our own script averages over energy, so counts and shares are approximate.", "A shell's centre is the mean energy of the middle 80% of its filled states, over all its element's atoms, and its marks are the means around their 10% and 90% points. Its count includes its share of the bonds, so a formally empty shell has one too.", "Energies are from the Fermi level, and states are counted down to −12 eV, or −17 for Sc 3d, Bi 6s and Bi 6p. A shell may have gaps between its marks, so its centre is a mean and needn't be a level. Weight in a distant band can pull a mark far out, and the centre too.", "Densities of states are of both spins, and are converged to about 5%, except beside narrow peaks and in dips. Those at the Fermi level are averaged over about 0.1 eV, so beside a steep edge they take in its tail.", "The rest of the states lies in shells that aren't named, such as most elements' outer s, or in no orbital, as between the atoms. Most metals' empty p shells aren't projected on, so their neighbours' counts and shares take in part of that weight.", "The d shell of Sc is wide enough to take in part of the neighbours' states, so its weight in the filled states and at the Fermi level can be too high.", "These states are calculated without spin–orbit coupling, which would split Bi 6p and Ir 5d."], "caution": "The crystal's structure or ground state is in some doubt; see the notes after the results.", "values": {"filled_shells": {"Sc 3d": {"electrons_per_atom": 1.8, "centre_eV": -1.79, "lower_mark_eV": -4.1, "upper_mark_eV": -0.2}, "Ir 5d": {"electrons_per_atom": 8.0, "centre_eV": -3.09, "lower_mark_eV": -3.7, "upper_mark_eV": -2.5}, "Bi 6s": {"electrons_per_atom": 1.7, "centre_eV": -11.64, "lower_mark_eV": -12.0, "upper_mark_eV": -9.9}, "Bi 6p": {"electrons_per_atom": 4.0, "centre_eV": -3.27, "lower_mark_eV": -4.7, "upper_mark_eV": -1.5}}, "states_at_the_fermi_level_per_eV_per_atom": 0.59, "mean_states_per_eV_per_atom_in_ranges_from_the_fermi_level": {"−1.5 to 0 eV": 0.68, "−0.3 to 0 eV": 0.61, "0 to 0.3 eV": 0.91, "0 to 1.5 eV": 1.1}, "shares_at_the_fermi_level_percent": {"Sc 3d": 81, "Ir 5d": 5, "Bi 6p": 2, "the rest": 11}, "states_at_the_fermi_level_per_eV_per_atom_of_its_element": {"Sc 3d": 0.73, "Ir 5d": 0.26, "Bi 6s": 0.005, "Bi 6p": 0.056}}, "structure": {"cell": {"a": 7.794, "c": 3.987}, "sites": [["Sc", "3f", 0.385, 0, 0], ["Sc", "3g", 0.7654, 0, 0.5], ["Ir", "1a", 0, 0, 0], ["Bi", "2d", "1/3", "2/3", 0.5]], "relaxed_in": "r²SCAN", "starting_structure": "a calculated one from the Alexandria database"}, "ground_state": {"method": "r²SCAN", "program": "our DFT code", "energy_above_hull_meV_per_atom": 1, "magnetic_order": "ferromagnetic"}, "notes_on_the_results": {"notes": ["Within 1.5 eV of the Fermi level the density of states, per eV and atom and averaged over about 0.1 eV, is highest (1.59) at the upper end of that range. Within 1.5 eV of the Fermi level it is lowest (0.42) at the lower end of that range.", "The remaining notes are on the crystal's structure and ground state.", "DFT often gives a metal weak moments that the real one lacks, so this one's may not be real."]}, "run_times": {"this_property": ["Our DFT code, r²SCAN single point with density of states (9 atoms, 324 k-points, 1,700-point k-mesh for the density of states, spin-polarised): 66 s on 16 vCPUs (AMD EPYC)."]}}